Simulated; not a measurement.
{"material": "amorphous SiO₂/largely crystalline HfO₂ with an oxide layer of 75% Dy and 25% B", "family": "dipole layers between amorphous silica and largely crystalline hafnia", "design": {"dopant": "Dy", "codopant": "B", "share": 25}, "added_cations_1e14_per_cm2": {"B": 1.81, "Dy": 5.44}, "method": "Learned potentials made this structure. NEP89 quenched the two films, and PET-MAD relaxed them, and then, with every mass set to 25 u, melted the middle of the stack at 5000 K, held it at 3200 K for 4.5 ps, cooled it to 1400 K in 9 ps and then to 100 K, and relaxed it. r²SCAN in our DFT code at 500 eV (PAW, Γ point, dipole correction) then relaxed it for up to 12 steps, towards 0.12 eV/Å. Atoms tagged 0 stayed where the potentials put them, and those tagged 2 moved as one body. The undoped stacks' and crystalline oxides' values were calculated beforehand in our DFT code, with the same PAW files. A threshold shift is the vacuum step of a blank, which is the same stack with a layer of HfO₂, less this stack's. The learned potential is poor for open 4f shells, so it melted Y in place of Dy, and only the DFT relaxation tells the two apart. There Dy is trivalent, with its 4f electrons held in the core, so their levels are left out of the gap.", "check_against_measurements": "This method missed its check: for six elements, differences between mean shifts were 0.32 V off, where 0.25 was allowed and predicting no change gives 0.44. That supports a large change's direction, and not its size. The other quantities are unchecked. No measured shift was compared for B. Measured with Dy alone, in other stacks: about −0.25 V from a 1 nm cap, of which an unknown share reached the interface (Van Elshocht et al., Journal of Vacuum Science and Technology B 27, 209, 2009).", "limits": "There is no silicon channel, gate metal or fixed charge, and the layer was put at the interface by hand. The potentials have no explicit long-range electrostatics. PET-MAD's energies favour large dipoles more than r²SCAN's do, so it probably exaggerates differences between layers. The slab's free faces can set its gap. The melt's height is fixed by an assumed volume for each oxide, which the added thickness mostly repeats.", "note": "This is one small glass. Its step scatters from glass to glass by 0.6 to 1.2 V, depending on the layer, so only the mean of many is a prediction. A state's shares are as our DFT code divides it among the atoms, and another division would give other shares.", "caution": "Some of these results are doubtful; see the notes after them.", "zero_of_the_shifts": "The blank only adds HfO₂ to HfO₂, which should shift nothing, yet its vacuum step lies 0.26 ± 0.05 V from that of the stack with no layer, for an unknown cause. So the zero of these shifts is unsure by about that much, and those from the blank were mostly more negative than the measured ones. This layer's mean shift is negative from the blank and positive from the stack with no layer, so the calculation doesn't show which way it moves a threshold.", "threshold_shift_of_all_cells_V": {"mean": -0.259, "standard_error": 0.069, "cells": 128, "mean_from_the_stack_with_no_layer": 0.006}, "r2SCAN": {"vacuum_step_hafnia_less_silica_eV": 0.101, "slab_gap_eV": 4.206, "highest_filled_state_shares": {"Si": 0.0, "O": 0.95, "Hf": 0.05, "Dy": 0.0, "B": 0.0}, "lowest_empty_state_shares": {"Si": 0.0, "O": 0.39, "Hf": 0.59, "Dy": 0.02, "B": 0.0}, "threshold_shift_V": -0.498, "largest_force_left_eV_per_angstrom": 0.094, "dopants": {"B": {"effective_coordination_number": 2.99, "oxygen_bond_angstrom": 1.37, "share_of_its_oxygens_on_Si": 0.33, "share_of_its_oxygens_on_Hf": 0.33}, "Dy": {"effective_coordination_number": 5.28, "oxygen_bond_angstrom": 2.262, "share_of_its_oxygens_on_Si": 0.33, "share_of_its_oxygens_on_Hf": 0.71}}, "Si_O_Si_bridges": 42, "oxygens_on_one_Si": 12, "O_O_bonds": 0}, "structure_from_the_learned_potentials": {"cell_angstrom": [10.5, 10.5, 30.0], "elements": "Si O O Si Si Si Si O O Si Si O Si O O O O O O Si O O Si O O O O Si O Si O Si O O O O O O Si O O O Si O Si O Si Si O Si O Si Si O O Si O O O O O O O Si O Si O O O O O O O O O O Hf O O O O O O Hf Hf O Hf Hf Hf Hf O Hf O O Hf Hf Hf O O O O O O Hf Hf O O O O O O O Hf O O Hf O O O O O Hf O Hf O O O O O O O Hf O Hf O Hf Hf O O O Hf O Hf Hf Dy B O Dy O O O O O O O O Dy O O O Dy Dy B Dy", "tags": "11100111110010101000110110011010100010101011100001110010100110110111010111121121121111111211121121112122112111212211122121112212122112112111221111111111111111111111", "positions_angstrom": [[9.325, 0.647, 13.328], [4.672, 2.158, 12.652], [3.262, 8.011, 11.551], [3.596, 3.694, 6.586], [5.059, 10.08, 8.406], [9.545, 4.941, 10.673], [1.369, 5.673, 14.278], [10.166, 10.323, 12.242], [7.484, 8.183, 18.36], [1.826, 7.291, 11.484], [6.963, 6.134, 8.173], [6.933, 4.547, 8.464], [9.954, 9.387, 10.954], [4.485, 0.013, 5.195], [8.458, 3.749, 10.462], [4.47, 0.942, 7.709], [1.985, 2.272, 12.433], [0.477, 1.61, 7.852], [4.698, 9.013, 7.258], [1.615, 8.083, 7.044], [4.482, 4.824, 17.528], [8.518, 8.617, 11.004], [4.222, 6.594, 6.538], [0.452, 4.419, 11.317], [9.977, 5.75, 9.326], [10.227, 4.294, 7.195], [6.672, 10.283, 8.572], [4.046, 9.392, 11.315], [1.834, 5.139, 17.825], [5.058, 1.201, 6.192], [4.93, 3.559, 15.411], [3.952, 9.093, 5.794], [10.013, 10.36, 9.669], [4.401, 7.62, 5.258], [2.312, 8.982, 5.835], [0.42, 6.954, 6.972], [1.635, 6.531, 12.91], [8.428, 6.353, 7.47], [4.233, 3.226, 9.678], [5.656, 6.439, 7.281], [0.652, 8.311, 11.076], [4.059, 3.789, 8.133], [3.398, 1.657, 11.858], [3.515, 1.866, 10.217], [7.305, 3.313, 9.396], [4.502, 2.638, 5.742], [7.608, 0.792, 7.673], [0.862, 3.185, 7.67], [8.03, 2.126, 8.544], [7.723, 7.206, 11.058], [8.995, 10.098, 14.577], [1.816, 4.641, 10.377], [9.959, 5.845, 7.711], [2.048, 3.235, 6.569], [6.616, 7.145, 12.259], [10.395, 0.1, 8.106], [7.0, 6.911, 9.622], [1.39, 3.783, 9.096], [3.802, 5.15, 5.937], [4.348, 9.649, 9.757], [3.165, 0.046, 11.976], [8.996, 0.065, 7.244], [3.394, 4.281, 10.651], [5.739, 4.285, 16.632], [0.916, 9.347, 7.845], [1.295, 2.544, 13.856], [5.83, 2.988, 10.026], [6.718, 0.878, 15.288], [6.688, 1.162, 6.357], [1.91, 6.247, 10.265], [2.917, 7.122, 7.453], [8.782, 6.065, 11.554], [1.539, 3.438, 20.114], [9.506, 5.535, 17.449], [0.168, 0.113, 16.823], [6.773, 0.292, 24.805], [8.595, 5.472, 15.618], [2.897, 7.742, 18.029], [8.702, 6.069, 23.165], [7.541, 5.482, 19.252], [3.734, 2.083, 17.538], [9.967, 4.028, 22.423], [4.096, 10.152, 16.027], [7.62, 3.277, 19.119], [0.161, 3.996, 18.448], [6.472, 3.054, 17.444], [3.741, 8.994, 19.464], [5.644, 5.769, 20.078], [0.149, 2.405, 21.428], [5.3, 5.869, 23.674], [9.199, 7.435, 20.977], [5.7, 2.258, 21.698], [8.284, 7.465, 15.23], [3.613, 9.46, 23.633], [7.219, 10.113, 19.752], [10.347, 5.945, 21.903], [7.639, 7.647, 22.458], [3.933, 2.508, 20.598], [2.384, 10.37, 18.262], [0.165, 5.772, 19.798], [6.685, 4.87, 24.648], [2.693, 5.666, 15.24], [0.405, 7.57, 22.929], [5.533, 9.911, 23.614], [2.102, 6.473, 19.329], [6.788, 8.528, 20.916], [7.446, 2.735, 22.715], [6.21, 6.155, 21.913], [6.084, 3.857, 20.36], [3.453, 7.802, 21.107], [2.025, 2.532, 22.549], [9.118, 3.033, 17.583], [2.777, 0.604, 22.377], [6.098, 7.939, 23.785], [7.712, 0.367, 17.798], [8.985, 6.904, 18.899], [5.301, 7.398, 18.878], [6.418, 0.324, 21.997], [4.658, 4.156, 22.651], [8.113, 3.727, 14.81], [3.546, 6.6, 24.176], [2.986, 4.075, 21.624], [3.62, 5.359, 20.088], [2.274, 0.364, 16.226], [8.581, 9.326, 23.076], [9.925, 0.86, 22.52], [0.972, 4.109, 14.058], [8.937, 2.456, 24.754], [9.268, 9.926, 20.061], [1.873, 5.695, 22.142], [4.493, 1.346, 23.201], [0.352, 9.839, 18.765], [10.17, 8.163, 17.809], [8.215, 0.984, 23.635], [3.361, 0.114, 20.605], [10.227, 9.294, 21.834], [8.339, 4.111, 23.85], [9.446, 3.207, 20.022], [0.905, 0.925, 20.162], [5.328, 10.059, 18.909], [2.496, 7.728, 22.932], [1.491, 9.659, 22.681], [2.619, 1.776, 19.245], [2.977, 3.848, 16.582], [10.253, 8.5, 15.628], [6.189, 7.927, 17.956], [8.033, 1.386, 12.82], [3.692, 7.854, 15.804], [6.734, 5.509, 16.374], [1.866, 9.068, 15.351], [2.281, 2.15, 15.113], [5.22, 7.906, 14.036], [10.417, 1.674, 14.086], [6.951, 1.628, 20.037], [1.416, 2.646, 17.61], [1.166, 8.457, 20.035], [6.892, 9.083, 15.011], [5.766, 8.254, 16.714], [5.473, 9.182, 12.059], [0.068, 6.31, 14.987], [6.441, 2.496, 13.825], [8.8, 1.429, 16.238], [5.685, 8.011, 12.764], [5.575, 0.917, 17.149]]}, "structure_after_r2SCAN": {"cell_angstrom": [10.5, 10.5, 30.0], "elements": "Si O O Si Si Si Si O O Si Si O Si O O O O O O Si O O Si O O O O Si O Si O Si O O O O O O Si O O O Si O Si O Si Si O Si O Si Si O O Si O O O O O O O Si O Si O O O O O O O O O O Hf O O O O O O Hf Hf O Hf Hf Hf Hf O Hf O O Hf Hf Hf O O O O O O Hf Hf O O O O O O O Hf O O Hf O O O O O Hf O Hf O O O O O O O Hf O Hf O Hf Hf O O O Hf O Hf Hf Dy B O Dy O O O O O O O O Dy O O O Dy Dy B Dy", "tags": "11100111110010101000110110011010100010101011100001110010100110110111010111121121121111111211121121112122112111212211122121112212122112112111221111111111111111111111", "positions_angstrom": [[9.329, 0.856, 13.311], [4.72, 2.285, 12.646], [3.269, 8.099, 11.523], [3.596, 3.694, 6.586], [5.059, 10.08, 8.406], [9.564, 4.973, 10.672], [1.35, 5.893, 14.264], [10.079, 10.419, 12.239], [7.454, 8.527, 18.34], [1.837, 7.381, 11.435], [6.963, 6.134, 8.173], [6.933, 4.547, 8.464], [9.934, 9.452, 10.965], [4.485, 0.013, 5.195], [8.494, 3.771, 10.436], [4.47, 0.942, 7.709], [2.051, 2.41, 12.438], [0.477, 1.61, 7.852], [4.698, 9.013, 7.258], [1.615, 8.083, 7.044], [4.453, 5.144, 17.488], [8.524, 8.638, 10.988], [4.222, 6.594, 6.538], [0.482, 4.479, 11.307], [9.994, 5.777, 9.322], [10.227, 4.294, 7.195], [6.672, 10.283, 8.572], [4.072, 9.47, 11.316], [1.79, 5.483, 17.807], [5.058, 1.201, 6.192], [4.916, 3.844, 15.378], [3.952, 9.093, 5.794], [10.003, 10.399, 9.664], [4.401, 7.62, 5.258], [2.312, 8.982, 5.835], [0.42, 6.954, 6.972], [1.632, 6.656, 12.861], [8.428, 6.353, 7.47], [4.251, 3.268, 9.685], [5.656, 6.439, 7.281], [0.661, 8.412, 11.063], [4.059, 3.789, 8.133], [3.448, 1.747, 11.887], [3.535, 1.921, 10.24], [7.323, 3.321, 9.4], [4.502, 2.638, 5.742], [7.608, 0.792, 7.673], [0.862, 3.185, 7.67], [8.03, 2.126, 8.544], [7.719, 7.232, 11.058], [8.979, 10.37, 14.595], [1.828, 4.7, 10.345], [9.959, 5.845, 7.711], [2.048, 3.235, 6.569], [6.627, 7.2, 12.276], [10.395, 0.1, 8.106], [6.995, 6.915, 9.624], [1.39, 3.783, 9.096], [3.802, 5.15, 5.937], [4.306, 9.707, 9.744], [3.242, 0.133, 12.033], [8.996, 0.065, 7.244], [3.414, 4.361, 10.611], [5.707, 4.595, 16.589], [0.916, 9.347, 7.845], [1.328, 2.754, 13.833], [5.847, 3.016, 10.032], [6.717, 1.202, 15.264], [6.688, 1.162, 6.357], [1.914, 6.314, 10.229], [2.917, 7.122, 7.453], [8.774, 6.083, 11.546], [1.479, 3.776, 20.092], [9.46, 5.876, 17.423], [0.152, 0.426, 16.8], [6.707, 0.645, 24.776], [8.57, 5.772, 15.596], [2.874, 8.076, 18.017], [8.637, 6.421, 23.136], [7.484, 5.826, 19.217], [3.702, 2.396, 17.542], [9.901, 4.381, 22.395], [4.085, 10.454, 16.003], [7.572, 3.644, 19.102], [0.119, 4.333, 18.436], [6.446, 3.382, 17.418], [3.727, 9.337, 19.448], [5.576, 6.111, 20.059], [0.095, 2.756, 21.418], [5.234, 6.221, 23.646], [9.125, 7.78, 20.948], [5.637, 2.613, 21.665], [8.268, 7.772, 15.215], [3.547, 9.813, 23.604], [7.169, 10.467, 19.748], [10.279, 6.298, 21.885], [7.573, 7.999, 22.43], [3.867, 2.854, 20.582], [2.347, 10.683, 18.262], [0.11, 6.115, 19.776], [6.619, 5.223, 24.62], [2.664, 5.94, 15.233], [0.339, 7.922, 22.9], [5.467, 10.264, 23.586], [2.043, 6.825, 19.315], [6.704, 8.885, 20.892], [7.381, 3.088, 22.686], [6.151, 6.504, 21.884], [6.028, 4.208, 20.337], [3.394, 8.127, 21.067], [1.959, 2.884, 22.521], [9.087, 3.365, 17.562], [2.711, 0.956, 22.349], [6.032, 8.292, 23.756], [7.689, 0.691, 17.768], [8.936, 7.239, 18.88], [5.272, 7.738, 18.851], [6.352, 0.677, 21.969], [4.593, 4.508, 22.623], [8.147, 4.019, 14.781], [3.48, 6.953, 24.148], [2.919, 4.43, 21.603], [3.56, 5.695, 20.059], [2.26, 0.64, 16.231], [8.515, 9.679, 23.047], [9.859, 1.213, 22.491], [0.994, 4.318, 14.037], [8.871, 2.808, 24.726], [9.219, 10.275, 20.033], [1.807, 6.047, 22.114], [4.427, 1.699, 23.172], [0.308, 10.172, 18.75], [10.142, 8.485, 17.794], [8.149, 1.337, 23.607], [3.329, 0.449, 20.588], [10.165, 9.651, 21.82], [8.273, 4.464, 23.821], [9.386, 3.554, 20.003], [0.86, 1.26, 20.152], [5.303, 10.401, 18.869], [2.43, 8.08, 22.904], [1.425, 10.011, 22.652], [2.573, 2.115, 19.229], [2.934, 4.17, 16.58], [10.242, 8.777, 15.628], [6.163, 8.272, 17.942], [8.06, 1.646, 12.819], [3.684, 8.143, 15.831], [6.7, 5.813, 16.312], [1.864, 9.328, 15.378], [2.286, 2.402, 15.113], [5.268, 8.122, 14.039], [10.463, 1.868, 14.007], [6.886, 1.985, 19.993], [1.383, 2.992, 17.588], [1.099, 8.786, 20.018], [6.872, 9.395, 15.008], [5.752, 8.593, 16.694], [5.534, 9.248, 11.978], [0.048, 6.566, 14.934], [6.47, 2.798, 13.806], [8.788, 1.734, 16.225], [5.738, 8.125, 12.768], [5.552, 1.259, 17.121]]}, "notes_on_the_results": {"known_limit": "Where our DFT code holds a lanthanide's 4f shell in the core, it uses pslibrary's PAW files with an added f projector. That projector was set by agreement with VASP, so a repeat in VASP isn't wholly independent. "}, "run_times": ["melt and quench of 2 cells with the learned potential PET-MAD, 64 runs (164 atoms): 3,274 to 5,510 s each on 4 vCPUs (AMD EPYC).", "r²SCAN relaxation in our DFT code, 128 runs (164 atoms): 138 to 979 s each on 16 vCPUs (AMD EPYC, Intel Xeon).", "HSE06 single point in our DFT code, 4 runs (164 atoms): 504 to 807 s each on 16 vCPUs (AMD EPYC)."]}